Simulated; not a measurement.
{"formula": "Pd2ZrSn", "space_group": "Fm-3m", "property": "relaxed structure and ground state", "method": {"name": "HSEsol", "program": "dft", "in_general": "The crystal is relaxed with density functional theory in a plane-wave PAW code, using HSEsol, a hybrid of PBEsol with a quarter of exact exchange at short range, with spin. DFT starts from a learned potential's guess (PET-MAD or PET-OMat) where that lies near the starting structure, and from the starting structure too where the guess goes far. A few collinear magnetic orders are tried wherever a moment survives, and the relaxation keeps the starting symmetry unless such an order lowers it. All this is at 0 K, for perfectly ordered crystals, without zero-point energy, spin–orbit coupling, a Hubbard U or long-range dispersion forces. Here r²SCAN relaxes each crystal first and searches its magnetic orders. HSEsol then relaxes it again on a coarser k-mesh, and its energy is corrected to the usual mesh by the change that r²SCAN shows between the two. In HSE06, where we tested it, that leaves an error of about 2 meV per atom in an insulator, and up to 20 in a metal. Where both functionals give a crystal no moments and a gap of over 0.15 eV, and r²SCAN shows that the coarser mesh displaces its structure, that is corrected in the same way.", "caveats": ["HSEsol keeps HSE06's screening length, which HSE06's authors chose partly by its agreement with 13 solids' measured band gaps."]}, "notes": ["HSEsol began from r²SCAN's result, and ran on a coarser k-mesh. Its energy is corrected to the usual mesh by the change that r²SCAN shows between the two, which in a metal leaves it uncertain by 5 to 20 meV per atom."], "values": {"volume_Å3_per_atom": 17.35, "density_g_per_cm3": 10.11, "formation_energy_eV_per_atom": -0.937, "band_gap_eV": 0.0, "magnetic_order": "none"}, "structure": {"cell": {"a": 6.524}, "sites": [["Pd", "8c", 0.25, 0.25, 0.25], ["Zr", "4a", 0, 0, 0], ["Sn", "4b", 0.5, 0.5, 0.5]], "relaxed_in": "HSEsol", "starting_structure": "a calculated one from the Materials Cloud three-dimensional crystals database, as copied in the data set Massive Atomic Diversity", "before_relaxation": {"space_group": "Fm-3m", "cell": {"a": 6.542}, "sites": [["Pd", "8c", 0.25, 0.25, 0.25], ["Zr", "4a", 0, 0, 0], ["Sn", "4b", 0.5, 0.5, 0.5]]}}, "notes_on_the_results": {"notes": ["Relaxed Pd₂ZrSn: space group Fm-3m, 4 atoms in the primitive cell, 17.35 Å³ per atom, 10.11 g/cm³", "Neighbours: Pd has 4 Sn at 2.82 Å, 4 Zr at 2.82 Å and 6 Pd at 3.26 Å. Zr has 8 Pd at 2.82 Å and 6 Sn at 3.26 Å. Sn has 8 Pd at 2.82 Å and 6 Zr at 3.26 Å.", "Formation energy: −0.937 eV per atom, from fcc Pd (space group Fm-3m, ferromagnetic in the lowest state that our search found in HSEsol, unlike the real metal), ω-Zr (space group P6/mmm; HSEsol puts this form 12 meV per atom lower than hcp Zr) and grey Sn (space group Fd-3m).", "Magnetism: no moments. No lower state with moments came from a search in r²SCAN, or from a start with high spins in HSEsol.", "r²SCAN had relaxed the crystal to 17.91 Å³ per atom.", "Band gap (HSEsol): none, so it is a metal."]}, "run_times": {"this_calculation": ["r²SCAN single point, 10 runs: from 3 s (4 atoms, 7×7×7 k-mesh) to 13 s (8 atoms, 256 k-points, spin-polarised, light settings) on 4 vCPUs (AMD EPYC), summing to 71 s.", "r²SCAN relaxation, 2 runs (4 atoms): 6 s (8×8×8 k-mesh, 5 steps) and 10 s (14×14×14 k-mesh, 3 steps) on 4 vCPUs (AMD EPYC).", "HSEsol single point, 3 runs (4 atoms, 7×7×7 k-mesh): from 23 s to 39 s (spin-polarised) on 16 vCPUs (AMD EPYC), summing to 1.7 min.", "HSEsol relaxation (4 atoms, 7×7×7 k-mesh, 5 steps): 75 s on 16 vCPUs (AMD EPYC).", "Together these used 53 vCPU-minutes."]}}